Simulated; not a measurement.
{"formula": "TaIrGe", "space_group": "F-43m", "property": "Raman spectrum", "method": {"name": "harmonic modes at Γ, from force constants, Born charges and Raman tensors by perturbation theory in r²SCAN, with Placzek's formula for a powder's areas at 532 nm and 300 K, off resonance", "program": "The DFT code, with our own scripts for the modes, their symmetries and their areas", "known_error": "In our tests on 40 insulators, half of 110 measured Raman lines were met within 1.4%, and nine in ten within 7%; the line of largest area was the one that is measured strongest in 8 of 10 crystals (whose spectra we took from memory), and no efficiency was set against a measured one."}, "notes": ["Strongest means of largest area. Widths aren't calculated, and a narrow line may stand taller.", "Only a few kinds of bond are examined in naming a mode's motion, so it may also stretch others.", "Stability away from Γ wasn't calculated.", "The values leave out spin–orbit coupling.", "The remaining notes are on the crystal's structure and ground state.", "In an intermetallic compound, boride, carbide or silicide of a transition metal, the gap in r²SCAN can be too wide as well as too narrow."], "caution": "Some of these results are doubtful; see the notes after them.", "structure": {"cell": {"a": 5.984}, "sites": [["Ta", "4a", 0, 0, 0], ["Ir", "4c", 0.25, 0.25, 0.25], ["Ge", "4b", 0.5, 0.5, 0.5]], "relaxed_in": "r²SCAN", "starting_structure": "a calculated one from the Alexandria database"}, "values": {"lines_allowed_by_symmetry": 2, "strongest_line_cm-1": 180, "strongest_line_percent_of_area": 97, "strongest_line_efficiency_1e-9_per_cm_per_sr": 6300, "total_efficiency_1e-9_per_cm_per_sr": 6500, "lines": [{"frequency_cm-1": 180, "symmetry": "T2", "area_percent_of_strongest": 100, "kinetic_energy_and_motion": "Ta 53%, Ge 35%"}, {"frequency_cm-1": 208, "symmetry": "T2", "area_percent_of_strongest": 3, "kinetic_energy_and_motion": "Ge 49%, Ir 45%; stretches Ir–Ge"}], "optical_modes_by_where_symmetry_allows_them": {"Raman and infrared": "2T2"}, "mean_electronic_permittivity": 16.47}, "ground_state": {"method": "r²SCAN", "program": "dft", "energy_above_hull_meV_per_atom": 0, "magnetic_order": "none"}, "notes_on_the_results": {"notes": ["With a least direct gap of only 1.99 eV in r²SCAN, the Raman strengths are rough, and in our test a gap of 1.2 eV gave ZnO the wrong strongest line. They grow fast as a gap narrows, so any error in the gap shows in them, and a laser of 2.33 eV that is near the real gap, or above it, gives other strengths, by resonance.", "Polar modes are given at their transverse frequencies, with only the Raman area that is scattered within about 15 cm⁻¹ of those. Their longitudinal and oblique waves scatter at other frequencies, up to 246 cm⁻¹, and are left out of the lines, the total and the shares."]}, "run_times": {"this_property": ["r²SCAN DFPT Γ-point phonons, permittivity and Born charges with their ground state (3 atoms, 7×7×7 k-mesh, further k-points of its own for the field's response): 29 s on 4 vCPUs (Intel Xeon).", "r²SCAN DFPT Raman tensors and χ⁽²⁾ with their ground state (3 atoms, 6×6×6 k-mesh, 9×9×9 k-mesh for the density and further k-points of its own for the field's response): 21 s on 16 vCPUs (Intel Xeon).", "Together these used 7.5 vCPU-minutes."]}}